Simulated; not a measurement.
{"formula": "GaCrO3", "space_group": "C2/c", "property": "dielectric response", "method": {"name": "r²SCAN+U (U = 1 eV on Cr) finite displacements for the vibrations and the Born charges, by forces and Berry phases, and HSE06 perturbation theory for the electronic permittivity, at 0 K, in its magnetic order", "program": "dft", "known_error": "In our tests of this method on magnetic insulators in which HSE06 gave a value, most of them with a U, the electronic permittivity was typically 5% from the measured one (12 crystals, whose mean errors reached 10%), and the static one typically 7% (15, many measured at room temperature, whose mean errors reached 21%)."}, "notes": ["Perturbation theory here doesn't take r²SCAN with spin, so the electronic permittivity is HSE06's, on the same structure.", "The indices and the reflectance, at normal incidence, hold well below the gap and above the vibrations, and the polarisability is by Clausius and Mossotti's relation. A single permittivity is a mean over directions, and the single index and the reflectance follow from the mean electronic permittivity. The principal indices are listed lowest first, and the birefringence is their spread.", "Tensors have x along a and y in the plane of a and b, and a Born tensor is that of the atom at its site's listed position, with a row for each direction of the field. An element's sites are numbered in the structure's order.", "The listed frequencies are harmonic, at Γ and transverse, with each degenerate set given once. Stability away from Γ wasn't calculated.", "The remaining notes are on the crystal's structure and ground state.", "In our tests on oxides, the gap in r²SCAN with a U missed measured ones by 0.5 eV on average, and was about as often too wide as too narrow.", "r²SCAN+U can choose the wrong magnetic order, or give one to a crystal that really has none."], "values": {"static_permittivity": 9.2, "electronic_permittivity": 4.09, "ionic_permittivity": 5.12, "refractive_index": 2.02, "principal_refractive_indices": [1.958, 2.042, 2.065], "birefringence": 0.107, "reflectance_below_the_gap": 0.114, "electronic_polarisability_Å3_per_formula_unit": 6.38, "static_permittivity_tensor": [[9.68, 0, 0.29], [0, 8.86, 0], [0.29, 0, 9.07]], "electronic_permittivity_tensor": [[3.84, 0, -0.05], [0, 4.17, 0], [-0.05, 0, 4.26]], "born_charges_e": [{"site": "Ga", "mean": 3.06, "tensor": [[3.29, -0.18, 0.22], [-0.07, 2.97, -0.01], [0.15, -0.09, 2.92]]}, {"site": "Cr1", "mean": 3.04, "tensor": [[2.22, 0, -0.28], [0, 3.52, 0], [-0.37, 0, 3.37]]}, {"site": "Cr2", "mean": 3.18, "tensor": [[2.67, 0, -0.33], [0, 3.21, 0], [-0.13, 0, 3.66]]}, {"site": "O1", "mean": -2.11, "tensor": [[-2.28, 0.02, -0.12], [0.02, -2.03, -0.09], [-0.07, 0.01, -2.02]]}, {"site": "O2", "mean": -2.0, "tensor": [[-1.57, 0.59, -0.2], [0.64, -2.04, -0.03], [-0.23, -0.09, -2.4]]}, {"site": "O3", "mean": -2.05, "tensor": [[-1.88, 0.51, 0.41], [0.62, -2.26, 0.1], [0.39, 0.1, -2.02]]}], "infrared_active_frequencies_cm-1": [165, 189, 195, 219, 244, 246, 267, 290, 321, 339, 368, 382, 420, 437, 459, 480, 489, 508, 562, 571, 617, 638, 661, 670, 705, 729, 735], "permittivity_that_each_adds": [0.2, 0.01, 0.11, 0.82, 0.14, 0.22, 0.0, 0.05, 0.08, 0.0, 0.01, 0.03, 0.02, 0.02, 0.32, 0.7, 0.37, 0.73, 0.04, 0.63, 0.08, 0.33, 0.03, 0.01, 0.06, 0.04, 0.08], "other_optical_frequencies_cm-1": [115, 135, 172, 178, 185, 194, 219, 265, 287, 293, 310, 313, 347, 385, 414, 427, 445, 448, 468, 483, 522, 554, 598, 615, 627, 655, 666, 689, 726, 758], "highest_polar_longitudinal_frequency_cm-1": 803}, "structure": {"cell": {"a": 9.476, "b": 8.717, "c": 5.172, "beta": 99.17}, "sites": [["Ga", "8f", 0.1884, 0.0956, 0.3023], ["Cr", "4e", 0, 0.4114, 0.25], ["Cr", "4e", 0, 0.765, 0.25], ["O", "8f", 0.1108, 0.4103, 0.6178], ["O", "8f", 0.1105, 0.2561, 0.1052], ["O", "8f", 0.1315, 0.0841, 0.6268]], "relaxed_in": "r²SCAN+U (U = 1 eV on Cr)", "starting_structure": "a calculated one from the Alexandria database"}, "ground_state": {"method": "r²SCAN+U", "program": "dft", "energy_above_hull_meV_per_atom": 1, "magnetic_order": "antiferromagnetic"}, "notes_on_the_results": {"notes": ["Of the 5.12 that the ions add to the mean permittivity, 0.82 comes from the vibration at 219 cm⁻¹ (kinetic energy 68% O and 27% Ga), 0.73 from that at 508 cm⁻¹ (77% O and 22% Cr) and 0.70 from that at 480 cm⁻¹ (81% O and 18% Cr). The lowest vibration that adds 0.1 or more is at 165 cm⁻¹ (58% Ga, 25% O and 17% Cr), and adds 0.20. The polar vibrations' mean frequency, weighted by what each adds and taken over inverse squares, is 326 cm⁻¹.", "The lowest optical vibration's kinetic energy is 67% Ga, 17% O and 16% Cr, and the highest one's 95% O.", "The structure's symmetry forbids piezoelectricity.", "For comparison, the crystal was relaxed again and calculated wholly in PBEsol, with a U of 2.8 eV on Cr. Its volume there is 0.2% smaller. Its gap on the k-mesh is then 2.63 eV. That gives a mean electronic permittivity of 4.86 and a static one of 10.1, with the lowest vibration at 109 cm⁻¹. That relaxation, and any run in PBEsol with phonons or Berry phases, count in this record's times, but not in its values."]}, "run_times": {"this_property": ["r²SCAN+U finite-difference Γ-point phonons with their ground state (20 atoms, 48 k-points, spin-polarised): 8.0 min on 16 vCPUs (AMD EPYC).", "r²SCAN+U single point with Berry-phase polarisation, 31 runs (20 atoms, 80 k-points, spin-polarised): 16 to 29 s each on 16 vCPUs (AMD EPYC), summing to 11 min.", "HSE06 single point (20 atoms, 12 k-points, spin-polarised): 27 s on 16 vCPUs (AMD EPYC).", "HSE06 DFPT permittivity and Born charges with their ground state (20 atoms, 12 k-points, further k-points of its own for the field's response, spin-polarised): 3.8 min on 16 vCPUs (AMD EPYC).", "PBEsol+U single point (20 atoms, 48 k-points, spin-polarised): 15 s on 4 vCPUs (AMD EPYC 9R45).", "PBEsol+U single point (20 atoms, 196 k-points, spin-polarised): 14 s on 16 vCPUs (AMD EPYC 9R45).", "PBEsol+U relaxation (20 atoms, 48 k-points, spin-polarised, 5 steps): 39 s on 4 vCPUs (AMD EPYC).", "PBEsol+U single point with band energies, 2 runs (20 atoms, 196 k-points, spin-polarised): 66 s (bands at 79 k-points) and 1.8 min (bands at 34 k-points) on 4 vCPUs (Intel Xeon 6975P-C).", "PBEsol+U single point with band energies (20 atoms, 196 k-points, bands at 38 k-points, spin-polarised): 25 s on 16 vCPUs (AMD EPYC).", "PBEsol+U DFPT Γ-point phonons, permittivity and Born charges with their ground state (20 atoms, 75 k-points, further k-points of its own for the field's response, spin-polarised): 2.2 min on 16 vCPUs (AMD EPYC).", "Together these used 7.2 vCPU-hours."]}}